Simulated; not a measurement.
{"material": "amorphous Nb₀.₇La₀.₃O₂.₂ on AlGaAs₂", "family": "amorphous insulators on silicon, germanium and other cubic channels", "design": {"channel": "AlGaAs2", "host": "Nb", "guest": "La", "share": 0.3, "nitrogen": 0}, "what": "one cell of amorphous Nb₀.₇La₀.₃O₂.₂", "formula": "La9Nb21O66", "method": "Quenched from the melt with the learned potential PET-MAD, which also gave the vibrations, and relaxed with its cell in r²SCAN (our DFT code). The gap with vibrations is from one snapshot, so its difference from the gap at rest is noisy. A gap is at Γ. It passes over one filled level for every 20 anions, and up to as many empty ones that are spread over fewer than ten atoms. The number of empty levels that are passed over is 0 in r²SCAN, 0 in HSE06, and in dielectric-dependent PBE0 0 at rest and 3 in the snapshot. So those four gaps may not all end on the same level. With no empty level passed over in each, and the same filled ones, the gaps would be 3.53, 4.56, 5.30 and 5.05 eV. Our DFT code is version 0.2.0, and VASP is version 6.6.1, in our patched build r10. PET-MAD gives forces in two ways, as the gradient of its energy and by a quicker direct prediction, which needn't agree with it. This cell was quenched with the gradient, and the glasses in the method's own check against measurements with the direct forces. The optical permittivity is from r²SCAN in VASP.", "check_against_measurements": {"summary": "This method failed its check, against internal photoemission from one group on 12 channels and photoemission from seven groups on silicon. Between channels, a change in the insulator's conduction edge over the channel's valence edge was 0.68 eV off (root mean square), where 0.5 was allowed and predicting no change gives 0.70. A change of insulator was 0.69 eV off for electrons, against 0.64, and 0.87 for holes, against 0.92. Without silica, both were about twice as far off as predicting no change. Against internal photoemission, the conduction edges of insulators other than silica lay 0.5 eV too low on silicon, on average, and 0.5 eV too high on germanium. Barriers for holes were 0.7 eV too high on average, and Al₂O₃'s and HfO₂'s on silicon 0.9 to 2.3 eV too high. Nine of the alloy channels weren't compared, SiGe among them. The channel's gap, which the barrier for electrons subtracts, is unchecked, as are the density, the permittivity and the bonds.", "properties": {}}, "caveats": ["By our own rule, a cell is partly crystallised if its cations' strongest Bragg peak is over half a perfect crystal's. Glassy ones have 0.15 to 0.4 of it, and some lie between.", "The hybrid's gaps of these glasses can miss those of real films by about 2 eV either way. Silica's is 9.9 eV against a measured 8.9 (Afanas'ev and Stesmans, 2000)."], "quench_ps": 14.1, "partly_crystallised": false, "density_g_cm3": 4.686, "optical_permittivity_zz": 4.047, "gap_ev": {"r2scan": 3.529, "hse06": 4.558, "dielectric_dependent_pbe0": 5.297, "dielectric_dependent_pbe0_with_vibrations": null}, "cations": {"La": {"anions_around": 7.778, "median_bond_angstrom": 2.521}, "Nb": {"anions_around": 5.429, "median_bond_angstrom": 1.943}}, "largest_force_left_ev_angstrom": 0.033, "structure_from_learned_potential": {"lattice_angstrom": [[11.595, 0.0, 0.0], [0.0, 11.595, 0.0], [0.0, 0.0, 11.595]], "sites_fractional": [["O", 0.0539, 0.4136, 0.7576], ["Nb", 0.1637, 0.8093, 0.7258], ["O", 0.6134, 0.2946, 0.9992], ["O", 0.767, 0.8722, 0.2979], ["Nb", 0.694, 0.5801, 0.2441], ["Nb", 0.3772, 0.9203, 0.1751], ["O", 0.2863, 0.1513, 0.7932], ["O", 0.198, 0.7458, 0.3568], ["O", 0.0257, 0.0706, 0.5389], ["O", 0.9171, 0.6245, 0.7964], ["Nb", 0.238, 0.2682, 0.4909], ["O", 0.2751, 0.4699, 0.8082], ["Nb", 0.9741, 0.3146, 0.8441], ["O", 0.8723, 0.9679, 0.8181], ["O", 0.7146, 0.4687, 0.3769], ["La", 0.2763, 0.6289, 0.9559], ["Nb", 0.5351, 0.4163, 0.0999], ["O", 0.106, 0.5441, 0.2797], ["Nb", 0.7322, 0.919, 0.7543], ["O", 0.9101, 0.4461, 0.2143], ["O", 0.2888, 0.6192, 0.1737], ["La", 0.2151, 0.0227, 0.9317], ["O", 0.6657, 0.1074, 0.8288], ["O", 0.3059, 0.2855, 0.9958], ["O", 0.008, 0.8212, 0.6657], ["O", 0.7766, 0.7853, 0.6851], ["O", 0.1571, 0.4299, 0.4818], ["O", 0.0817, 0.2098, 0.9155], ["O", 0.3625, 0.0474, 0.0724], ["O", 0.427, 0.6932, 0.8215], ["La", 0.2982, 0.2029, 0.1903], ["O", 0.3129, 0.1328, 0.54], ["O", 0.4847, 0.2858, 0.1909], ["O", 0.1233, 0.3259, 0.1582], ["O", 0.0023, 0.7685, 0.1977], ["O", 0.1436, 0.1849, 0.3851], ["O", 0.094, 0.605, 0.0569], ["O", 0.0348, 0.5733, 0.5903], ["O", 0.8134, 0.0029, 0.6124], ["Nb", 0.6513, 0.5852, 0.5169], ["La", 0.4597, 0.1117, 0.6957], ["La", 0.5672, 0.3262, 0.3811], ["O", 0.5882, 0.1688, 0.5251], ["O", 0.4535, 0.3088, 0.784], ["O", 0.174, 0.6485, 0.7404], ["Nb", 0.5988, 0.8388, 0.2761], ["O", 0.002, 0.9571, 0.3523], ["Nb", 0.0423, 0.4728, 0.1407], ["Nb", 0.9128, 0.6784, 0.6592], ["O", 0.2567, 0.8576, 0.6092], ["O", 0.9506, 0.1847, 0.7343], ["O", 0.3143, 0.5539, 0.5832], ["O", 0.9335, 0.7358, 0.458], ["O", 0.5952, 0.9404, 0.4198], ["O", 0.4109, 0.9588, 0.8252], ["Nb", 0.0134, 0.2122, 0.0869], ["La", 0.9422, 0.5043, 0.4135], ["O", 0.1098, 0.9876, 0.7567], ["O", 0.4358, 0.8068, 0.2907], ["O", 0.633, 0.716, 0.172], ["La", 0.3064, 0.5534, 0.3702], ["O", 0.226, 0.8508, 0.1323], ["O", 0.9357, 0.2926, 0.4488], ["O", 0.1226, 0.1005, 0.1041], ["O", 0.518, 0.4966, 0.251], ["O", 0.3174, 0.0166, 0.292], ["La", 0.4649, 0.516, 0.7204], ["O", 0.4464, 0.494, 0.9967], ["O", 0.4217, 0.8073, 0.0306], ["O", 0.688, 0.4825, 0.1113], ["O", 0.8049, 0.571, 0.5706], ["O", 0.8038, 0.3313, 0.8323], ["O", 0.8621, 0.1754, 0.0045], ["Nb", 0.4784, 0.8302, 0.8859], ["O", 0.5852, 0.6528, 0.6403], ["Nb", 0.1606, 0.7188, 0.2045], ["O", 0.3509, 0.3326, 0.3925], ["Nb", 0.174, 0.4958, 0.6455], ["O", 0.7951, 0.1049, 0.4096], ["O", 0.6392, 0.8535, 0.8769], ["O", 0.9787, 0.3787, 0.0013], ["O", 0.2355, 0.3271, 0.6511], ["Nb", 0.728, 0.2192, 0.9206], ["Nb", 0.9157, 0.8196, 0.3266], ["Nb", 0.3034, 0.3038, 0.841], ["Nb", 0.97, 0.0343, 0.6913], ["O", 0.2164, 0.8233, 0.8797], ["La", 0.1934, 0.9624, 0.4447], ["O", 0.5503, 0.9504, 0.1741], ["O", 0.8329, 0.6446, 0.2785], ["O", 0.6053, 0.9699, 0.6519], ["O", 0.6196, 0.6798, 0.3893], ["Nb", 0.6793, 0.0382, 0.5089], ["O", 0.9457, 0.1788, 0.2324], ["Nb", 0.9544, 0.1501, 0.3955], ["O", 0.547, 0.4575, 0.5342]]}, "structure_after_r2scan": {"lattice_angstrom": [[11.783, 0.129, -0.231], [0.129, 10.855, 0.277], [-0.231, 0.277, 11.807]], "sites_fractional": [["O", 0.1168, 0.3762, 0.7774], ["Nb", 0.1577, 0.8166, 0.7241], ["O", 0.6124, 0.2844, 0.9978], ["O", 0.7648, 0.9001, 0.3042], ["Nb", 0.7209, 0.5648, 0.2347], ["Nb", 0.3727, 0.9194, 0.1651], ["O", 0.2651, 0.1479, 0.8037], ["O", 0.2242, 0.7513, 0.349], ["O", 0.9975, 0.0703, 0.5273], ["O", 0.9286, 0.5228, 0.7987], ["Nb", 0.256, 0.2768, 0.4806], ["O", 0.303, 0.4857, 0.7997], ["Nb", 0.9728, 0.3369, 0.8332], ["O", 0.8713, 0.9863, 0.8151], ["O", 0.7326, 0.4649, 0.383], ["La", 0.2826, 0.6292, 0.9587], ["Nb", 0.5458, 0.4054, 0.0956], ["O", 0.0848, 0.5521, 0.2661], ["Nb", 0.7365, 0.9121, 0.7692], ["O", 0.877, 0.4931, 0.1923], ["O", 0.2924, 0.5994, 0.1868], ["La", 0.1815, 0.022, 0.9441], ["O", 0.659, 0.09, 0.8238], ["O", 0.2651, 0.3032, 0.9946], ["O", 0.9982, 0.7974, 0.6845], ["O", 0.794, 0.758, 0.732], ["O", 0.1488, 0.414, 0.5009], ["O", 0.0282, 0.1911, 0.918], ["O", 0.3441, 0.056, 0.0637], ["O", 0.4489, 0.6809, 0.8267], ["La", 0.2805, 0.2194, 0.1908], ["O", 0.3037, 0.1183, 0.5437], ["O", 0.4848, 0.2803, 0.1934], ["O", 0.0893, 0.3309, 0.1639], ["O", 0.0121, 0.7871, 0.193], ["O", 0.1696, 0.195, 0.3713], ["O", 0.097, 0.6069, 0.0467], ["O", 0.04, 0.5657, 0.6038], ["O", 0.8026, 0.9978, 0.6139], ["Nb", 0.6645, 0.5805, 0.5115], ["La", 0.4381, 0.1081, 0.7032], ["La", 0.578, 0.3082, 0.3768], ["O", 0.568, 0.1693, 0.5466], ["O", 0.4499, 0.293, 0.8113], ["O", 0.1726, 0.6454, 0.7457], ["Nb", 0.6108, 0.8524, 0.276], ["O", 0.9862, 0.992, 0.3305], ["Nb", 0.0174, 0.4872, 0.1272], ["Nb", 0.9178, 0.6447, 0.686], ["O", 0.2404, 0.8641, 0.6046], ["O", 0.9472, 0.2237, 0.7045], ["O", 0.3164, 0.5775, 0.5741], ["O", 0.9939, 0.7628, 0.4392], ["O", 0.5804, 0.9496, 0.4167], ["O", 0.4245, 0.9494, 0.8348], ["Nb", 0.9835, 0.2083, 0.0867], ["La", 0.9629, 0.512, 0.4215], ["O", 0.0921, 0.9961, 0.7476], ["O", 0.4467, 0.794, 0.2787], ["O", 0.6552, 0.7201, 0.1825], ["La", 0.3973, 0.6052, 0.3615], ["O", 0.2302, 0.8401, 0.1162], ["O", 0.9439, 0.296, 0.4244], ["O", 0.1004, 0.0981, 0.1165], ["O", 0.5544, 0.4965, 0.249], ["O", 0.3143, 0.0105, 0.2815], ["La", 0.4744, 0.4991, 0.7101], ["O", 0.4419, 0.4901, 0.0078], ["O", 0.4288, 0.7916, 0.0359], ["O", 0.6896, 0.4876, 0.0938], ["O", 0.8252, 0.5872, 0.5626], ["O", 0.7991, 0.3167, 0.8323], ["O", 0.8363, 0.1428, 0.0205], ["Nb", 0.4984, 0.816, 0.9], ["O", 0.619, 0.6241, 0.6488], ["Nb", 0.1665, 0.7062, 0.2123], ["O", 0.3657, 0.3407, 0.386], ["Nb", 0.1983, 0.4992, 0.6441], ["O", 0.7519, 0.1389, 0.4184], ["O", 0.6582, 0.8432, 0.8956], ["O", 0.9578, 0.3822, 0.9974], ["O", 0.2971, 0.3381, 0.642], ["Nb", 0.7225, 0.2023, 0.9187], ["Nb", 0.9208, 0.8257, 0.3139], ["Nb", 0.2935, 0.3081, 0.8437], ["Nb", 0.9557, 0.0576, 0.6806], ["O", 0.2166, 0.828, 0.8747], ["La", 0.1809, 0.9736, 0.4326], ["O", 0.5436, 0.963, 0.1701], ["O", 0.8348, 0.667, 0.3113], ["O", 0.6027, 0.9419, 0.6587], ["O", 0.6075, 0.6964, 0.4061], ["Nb", 0.6577, 0.0313, 0.5255], ["O", 0.9009, 0.1958, 0.2228], ["Nb", 0.9085, 0.1465, 0.3814], ["O", 0.5445, 0.4627, 0.5097]]}, "notes_on_the_results": {"why_null": "Values of dielectric_dependent_pbe0_with_vibrations that aren't known to be sound are left out."}, "run_times": ["r²SCAN and HSE06 on the channel's crystal in our DFT code (8 atoms): 41 s on 16 vCPUs (AMD EPYC).", "melt and quench of the insulator on the channel with PET-MAD, 10 runs (228 atoms): 443 to 1,061 s each on 16 vCPUs (AMD EPYC, Intel Xeon).", "r²SCAN relaxation of the stack in our DFT code, 10 runs (228 atoms): 332 to 730 s each on 16 vCPUs (Intel Xeon).", "melt, quench and vibrations of the glass with PET-MAD, on its energy's gradient, 6 runs (96 atoms): 3,297 to 3,760 s each on 4 vCPUs (AMD EPYC).", "r²SCAN relaxation of the glass in our DFT code, 6 runs (96 atoms): 187 to 594 s each on 16 vCPUs (AMD EPYC).", "levels of the glass in our DFT code, once with HSE06 and twice with dielectric-dependent PBE0, 6 runs (96 atoms): 246 to 633 s each on 16 vCPUs (AMD EPYC, Intel Xeon)."]}